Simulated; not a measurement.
{"formula": "Ba3Cu2As4", "space_group": "C2/m", "property": "optical response and colour of a metal", "method": {"name": "r²SCAN+rVV10", "program": "dft", "known_error": "In our tests on 21 metals, its reflectance near 633 nm missed the measured one by 4 percentage points in the median, but by 19 to 28 in copper, TiN and AuAl₂, and in an earlier test by 38 in VN."}, "notes": ["The spectrum is that of independent particles, without local fields or spin–orbit coupling. The free electrons' damping isn't calculated, but taken as 0.1 eV. The transitions between bands are smeared by 0.1 eV, and their lifetimes, which would smooth peaks and dips, are left out.", "A reflectance is a flat surface's at normal incidence, and the colour is that of its mirror reflection in daylight. They and ε are means over polarisations. The film is free-standing and has that mean ε, and the sunlight is AM1.5G. The sphere is far smaller than the wavelength, and a value for a range is a mean over photon energy.", "r²SCAN+rVV10 puts the filled d bands of Cu too high, so any transitions from them begin too low, in a true metal by some tenths of an eV."], "caution": "The crystal's structure or ground state is in some doubt; see the notes after the results.", "structure": {"cell": {"a": 12.22, "b": 4.283, "c": 9.177, "beta": 100.45}, "sites": [["Ba", "2a", 0, 0, 0], ["Ba", "4i", 0.3614, 0, 0.3449], ["Cu", "4i", 0.3683, 0, 0.729], ["As", "4i", 0.0895, 0, 0.3575], ["As", "4i", 0.277, 0, 0.9374]], "relaxed_in": "r²SCAN+rVV10", "starting_structure": "a calculated one from the Alexandria database"}, "values": {"unscreened_plasma_energy_of_free_electrons_eV": null, "polarisation_of_plasmon_and_onset": "none, as they are those of the mean ε", "lowest_plasmon_eV": null, "interband_onset_eV": null, "reflectance_percent": {"450 nm": 38, "550 nm": 42, "633 nm": 40, "650 nm": 39}, "permittivity_at_633_nm": {"ε1": 9.5, "ε2": 12}, "interband_ε2": {"0.5 eV": 19, "0.75 eV": 17, "1 eV": 17, "1.25 eV": 12, "1.5 eV": 11, "2 eV": 13, "3 eV": 9.5, "5 eV": 6.5}, "colour_CIELAB": {"L*": 71, "a*": -2, "b*": 4, "C*": 4}, "sunlight_absorbed_by_an_opaque_piece_percent": 59, "daylight_through_a_10_nm_film_percent": 33, "width_of_hyperbolic_range_eV": 0.0, "absorption_of_a_small_sphere_in_water_um2_per_um3": {"400 to 700 nm": 15, "700 to 1350 nm": 5.0}, "mean_interband_ε2_from_800_to_2500_nm": 15}, "ground_state": {"method": "r²SCAN+rVV10", "program": "dft", "energy_above_hull_meV_per_atom": 14, "magnetic_order": "none"}, "notes_on_the_results": {"notes": ["In this method it is a semimetal, whose few free carriers depend on how the Fermi level is smeared. Their plasma energy comes out about 0.9 eV (1.3 along b, 0.9 at 40° from a and 0.4 at 50° from c), which is too rough to count as a value, and the plasmon gets none either.", "Up to 8 eV, the mean ε₂ of the transitions between bands has a local peak of 14 at 2.2 eV. It is already over 1 at 0.3 eV, the lowest energy that is looked at, so no onset is given.", "At 633 nm, depending on the polarisation, the reflectance runs from 36 to 43%, a contrast of 7 points.", "The absorption of a small sphere of it in water has no strong, clear peak between 0.5 and 5 eV, but rises to 57 μm² per μm³ by 5 eV. The sphere's plasmon needs ε₁ near −3.5 and a small ε₂.", "From 3.48 eV to 4.70 eV, ε₁ is negative for one polarisation and positive for another, and that is the widest of several such stretches. But to count as hyperbolic it has to be larger in size than ε₂ in both, and no such range is 0.05 eV wide. Within that stretch it comes nearest at 4.28 eV, where ε is −2.5 + 7.1i along b and 5.3 + 6.9i at 40° from a.", "The remaining notes are on the crystal's structure and ground state.", "The ground state's bands, in r²SCAN+rVV10, touch or overlap only slightly, and that functional can close a real gap."]}, "run_times": {"this_property": ["r²SCAN+rVV10 single point with independent-particle optics (9 atoms, 240 k-points, 120-point k-mesh for the optics, 146 bands, k·p interpolation between the k-points): 38 s on 16 vCPUs (AMD EPYC)."]}}